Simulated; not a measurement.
{"formula": "NpH3CPO5", "space_group": "P-1", "property": "magnetic ground state among collinear orders", "method": {"name": "r²SCAN+rVV10", "program": "dft", "known_error": "On compounds of Ce, Yb and the actinides in our tests, it told rightly whether a magnet has a net moment or is an antiferromagnet in 29 of 41, and gave moments to 30 of 43 that have no magnetic order."}, "notes": ["The moments are spins alone, and a site's is that within a sphere whose radius is about 0.4 of its atom's shortest bond.", "A label such as O4 counts that element's sites, in the structure's order.", "The values with spin–orbit coupling rest on a further run, with no atom moved and the spins started along c. All the others leave it out.", "A partly filled 5f shell has several states in r²SCAN, and a calculation can end in one that is up to 0.1 eV per atom above the lowest, with another gap and another ranking of the magnetic orders.", "The moments on neptunium are the spins alone, without the orbital moment, which opposes the spin and is usually as large or larger. The real moments on neptunium, and their order, may be quite different, or they may vanish.", "r²SCAN puts the filled 5f levels of neptunium too high and the empty ones too low, so the real gap may be much wider than r²SCAN's, as it was by 1.5 to 2 eV in our tests of three dioxides.", "With spin–orbit coupling a gap in r²SCAN+rVV10 is usually too narrow, so it needn't be nearer the real one than the gap without."], "caution": "Some of these results are doubtful; see the notes after them.", "structure": {"cell": {"a": 6.244, "b": 6.67, "c": 7.059, "alpha": 90.68, "beta": 100.65, "gamma": 97.5}, "sites": [["Np", "2i", 0.0222, 0.3541, 0.253], ["H", "2i", 0.4081, 0.0831, 0.6895], ["H", "2i", 0.4194, 0.1219, 0.9415], ["H", "2i", 0.4529, 0.3334, 0.7942], ["C", "2i", 0.3677, 0.1806, 0.7993], ["P", "2i", 0.0806, 0.1905, 0.7594], ["O", "2i", 0.014, 0.3168, 0.5809], ["O", "2i", 0.026, 0.32, 0.923], ["O", "2i", 0.0511, 0.0197, 0.2592], ["O", "2i", 0.2642, 0.7013, 0.7983], ["O", "2i", 0.308, 0.4112, 0.3048]], "relaxed_in": "r²SCAN+rVV10", "starting_structure": "a measured one from the Crystallography Open Database"}, "values": {"magnetic_order": "antiferromagnetic", "kind_of_order_is_decided_in_this_method": true, "net_moment_μB_per_formula_unit": 0.0, "site_moments_μB": {"Np": [0.77, -0.77], "O4": [0.04, -0.04], "O5": [0.04, -0.04]}, "with_spin_orbit": {"sizes_of_spin_moments_μB": {"Np": 0.69}}, "without_it_on_the_same_k_points": {"sizes_of_spin_moments_μB": {"Np": 0.77}}, "list_of_orders": [{"order": "spins opposed in all of the Np–Np pairs at 4.05 Å, all at 4.07 Å, all at 5.83 Å and all at 6.24 Å", "energy_meV_per_magnetic_atom": -0.7}, {"order": "the ground state's order (spins opposed in all of the Np–Np pairs at 4.05 Å, all at 4.07 Å, all at 5.83 Å and none at 6.24 Å)", "energy_meV_per_magnetic_atom": -0.7}, {"order": "spins opposed in all of the Np–Np pairs at 4.05 Å, all at 4.07 Å, none at 5.83 Å and all at 6.24 Å", "energy_meV_per_magnetic_atom": -0.6}, {"order": "spins opposed in all of the Np–Np pairs at 4.05 Å, all at 4.07 Å, none at 5.83 Å and none at 6.24 Å", "energy_meV_per_magnetic_atom": -0.6}, {"order": "parallel spins", "energy_meV_per_magnetic_atom": 0}]}, "ground_state": {"method": "r²SCAN+rVV10", "program": "dft", "energy_above_hull_meV_per_atom": 210}, "notes_on_the_results": {"notes": ["By their coarse meshes of k-points, the list's energies can be several meV off.", "The lowest orders that were compared lie within 1 meV per magnetic atom of each other, so in this method the crystal would order only below about 10 K, if at all, unless other pairs of spins couple more strongly.", "Spins are opposed in all of the Np–Np pairs at 4.05 Å and in all at 4.07 Å. The spins form alternating (001) layers, 3.5 Å apart.", "This is the lowest state found from 17 collinear starts. The list's distances and energies, per Np, are from rougher runs with fewer k-points, on the structure relaxed from parallel spins. With the full k-points, and relaxed only where that promised a gain, this state lies 0.7 meV per Np below parallel spins. Relaxing this order promised next to no gain, so its structure is the one to which the parallel start relaxed. The list leaves out further states, from −0.4 up."]}}